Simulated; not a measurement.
{"formula": "FeAmTeO6", "space_group": "P-31c", "property": "magnetic ground state among collinear orders", "method": {"name": "r²SCAN+U (U = 2.5 eV on Fe)", "program": "dft", "known_error": "On oxides and halides with a U in our tests, it told rightly whether a magnet has a net moment or is an antiferromagnet in 158 of 184, missed measured ordered moments by 0.3 μB on average, and gave an order to 10 of 11 that really have none."}, "notes": ["The moments are spins alone, and a site's is that within a sphere whose radius is about 0.4 of its atom's shortest bond.", "The values with spin–orbit coupling rest on a further run, with no atom moved and the spins started along c. All the others leave it out.", "Nearly all the compounds of Am from which the hull is built are copies of like elements' compounds, so a missing competing phase is likelier than usual.", "A partly filled 5f shell has several states in r²SCAN, and a calculation can end in one that is up to 0.1 eV per atom above the lowest, with another gap and another ranking of the magnetic orders. In our tests against measurement, r²SCAN bound trivalent americium too weakly, by about 0.8 eV for each Am atom, and tetravalent by 0.4. So it can make americium divalent where it really isn't.", "The moments on americium are the spins alone, without the orbital moment. In trivalent americium, the usual kind, the orbital moment cancels the spin, so americium may really have no moment.", "r²SCAN puts the filled 5f levels of americium too high and the empty ones too low, so the real gap may be much wider than r²SCAN's, as it was by 1.5 to 2 eV in our tests of three dioxides.", "The ground state's two gaps alone don't show whether spin–orbit coupling has inverted the bands.", "With spin–orbit coupling a gap in r²SCAN+U is usually too narrow, unless the bands are inverted, so it needn't be nearer the real one than the gap without."], "caution": "Some of these results are doubtful; see the notes after them.", "values": {"magnetic_order": "ferrimagnetic", "kind_of_order_is_decided_in_this_method": true, "net_moment_μB_per_formula_unit": 1.0, "magnetisation_T": 0.099, "site_moments_μB": {"Fe": -4.0, "Am": 5.44, "O": -0.11}, "with_spin_orbit": {"sizes_of_spin_moments_μB": {"Fe": 3.99, "Am": 5.26}, "net_spin_moment_μB_per_formula_unit": 0.85}, "without_it_on_the_same_k_points": {"sizes_of_spin_moments_μB": {"Fe": 4.0, "Am": 5.44}, "net_spin_moment_μB_per_formula_unit": 1.0}, "list_of_orders_from_another_structure_or_filling": [{"order": "spins opposed in 2/3 of the Am–Fe pairs at 3.93 Å, none of the Am–Am pairs at 5.09 Å and 2/3 of the Fe–Fe pairs at 5.19 Å", "energy_meV_per_magnetic_atom": -91}, {"order": "spins opposed in 1/3 of the Am–Fe pairs at 3.93 Å, none of the Am–Am pairs at 5.09 Å and 2/3 of the Fe–Fe pairs at 5.19 Å", "energy_meV_per_magnetic_atom": -85}, {"order": "spins opposed in half of the Am–Fe pairs at 3.93 Å, all of the Am–Am pairs at 5.09 Å and 2/3 of the Fe–Fe pairs at 5.19 Å", "energy_meV_per_magnetic_atom": -85}, {"order": "the ground state's order (spins opposed in all of the Am–Fe pairs at 3.93 Å, none of the Am–Am pairs at 5.09 Å and none of the Fe–Fe pairs at 5.19 Å)", "energy_meV_per_magnetic_atom": -21}, {"order": "parallel spins", "energy_meV_per_magnetic_atom": 0}]}, "structure": {"cell": {"a": 5.2, "c": 10.088}, "sites": [["Fe", "2c", "1/3", "2/3", 0.25], ["Am", "2b", 0, 0, 0], ["Te", "2d", "2/3", "1/3", 0.25], ["O", "12i", 0.0142, 0.3739, 0.6426]], "relaxed_in": "r²SCAN+U (U = 2.5 eV on Fe)", "starting_structure": "a guess, made by putting other elements into another crystal's structure, with its cell estimated from like compounds, by learned potentials and a fit to DFT's volumes"}, "ground_state": {"method": "r²SCAN+U", "program": "dft", "energy_above_hull_meV_per_atom": 0}, "notes_on_the_results": {"notes": ["By their coarse meshes of k-points, the list's energies can be several meV off.", "Spins are opposed in all of the Am–Fe pairs at 3.92 Å and in none of the Am–Am pairs at 5.04 Å.", "This is the lowest state found from 12 collinear starts. The list's distances and energies, per Fe or Am atom, are from rougher runs with fewer k-points, on the structure to which parallel spins first relaxed. With the two compared states relaxed and with the full k-points, this state lies 19.9 meV per Fe or Am atom below parallel spins. The order that is lowest in the list ends 1.3 meV per Fe or Am atom above this one. The list leaves out further states, from −10.5 up. In the list, the states at −21 and 0 are metals.", "The starting structure's symmetry leaves electrons in a partly filled degenerate level, which this order's lower symmetry splits. Parallel spins weren't found with the same distortion, so the small difference between the two may hold more than a coupling of the spins.", "A distortion to a lower symmetry strains the crystal by up to 0.6% and shifts atoms by up to 0.04 Å, which is averaged out in the structure that is given. Before that averaging, Am has 6 O (2 at 2.36, 2 at 2.40 and 2 at 2.41 Å).", "The list is from before parallel spins gained 78 meV per Fe or Am atom, so its differences hold much of that gain, and aren't couplings of the spins."]}}